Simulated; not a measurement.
{"formula": "Rb3MnCl6", "space_group": "P2_1/c", "property": "refractive index and optical absorption", "method": {"name": "r²SCAN+U+rVV10 by independent particles, moved to HSE06's gap, without excitons, local fields, phonons or spin–orbit coupling", "program": "dft", "known_error": "We have no test on magnets, and in our tests on 54 other crystals with direct gaps over 1.2 eV, it missed the refractive index measured below the gap by 3% on average."}, "notes": ["The onsets share the error of HSE06's gap. In our tests on 44 magnetic insulators of 3d metals, HSE06 missed the measured gap, mostly an edge of absorption, by 0.7 eV on average, and was usually too wide.", "Coordinates of k are in the reciprocal axes of the conventional cell.", "The remaining notes are on the crystal's structure and ground state.", "In our tests on five chlorides and bromides, the gap in r²SCAN with a U was up to 1.5 eV too narrow.", "r²SCAN+U+rVV10 can choose the wrong magnetic order, or give one to a crystal that really has none."], "caution": "Some of these results are doubtful; see the notes after them.", "structure": {"cell": {"a": 7.193, "b": 8.042, "c": 12.76, "beta": 124.82}, "sites": [["Rb", "2a", 0, 0, 0], ["Rb", "4e", 0.2886, 0.0811, 0.7559], ["Mn", "2d", 0.5, 0, 0.5], ["Cl", "4e", 0.1949, 0.0327, 0.2901], ["Cl", "4e", 0.2668, 0.6519, 0.039], ["Cl", "4e", 0.3987, 0.2249, 0.06]], "relaxed_in": "r²SCAN+U+rVV10 (U = 1.7 eV on Mn)", "starting_structure": "a calculated one from the Alexandria database"}, "values": {"refractive_index_at_long_wavelengths": 1.7, "electronic_permittivity": 2.89, "refractive_index_at_589_nm": 1.75, "refractive_index_at_589_nm_by_polarisation": {"along b": 1.69, "at 3° from c": 1.76, "nearly perpendicular to the bc plane": 1.8}, "birefringence_at_long_wavelengths": 0.081, "birefringence_at_589_nm": 0.11, "abbe_number": null, "onset_of_direct_absorption_at_1_per_μm_eV": 1.86, "onset_above_band_gap_eV": 0.12, "onset_of_direct_absorption_at_10_per_μm_eV": 3.26, "direct_absorption_at_589_nm_per_μm": 0, "efficiency_of_an_ideal_solar_cell_0.5_μm_thick_by_direct_absorption_percent": 11.3}, "ground_state": {"method": "r²SCAN+U+rVV10", "program": "dft", "energy_above_hull_meV_per_atom": 43, "magnetic_order": "ferromagnetic", "kind_of_order_is_decided_in_this_method": false}, "notes_on_the_results": {"notes": ["Every transition is moved up by 1.12 eV, which makes the least direct gap 1.81 eV, as in HSE06. The band gap in HSE06 is 1.74 eV, and without phonons nothing is absorbed between the two.", "The transition across r²SCAN+U+rVV10's least direct gap, at a point near k = (0.24, 0.22, −0.25), is forbidden or nearly so: its Kane energy 2|p|²/m is under 0.01 eV. The first transition at that point whose mean Kane energy is 1 eV or more lies 2.89 eV higher.", "Some polarisation reaches 1 per μm at 1.85 eV, but from 2.01 to 2.46 eV none does, and only at 2.56 eV do they all. The first polarisation lies perpendicular to the ab plane and the last along b, 90° apart. In between, the strongest absorption falls back to 0.00 per μm, at 2.19 eV.", "Up to 9 eV, the mean ε₂, smoothed by 0.1 eV, has 5 peaks, of which the lowest in energy and the most prominent are 0.60 at 2.8 eV, 3.7 at 4.8 eV, 1.9 at 6.2 eV and 1.9 at 7.7 eV.", "The mean index rises by 0.0873 from 656 to 486 nm, for an Abbe number of 8.6, which doesn't count, since the crystal absorbs at or near those wavelengths.", "Sunlight (AM1.5G) offers 21.3 mA/cm² above the band gap of 1.74 eV, of which a film 500 nm thick on a mirror, with no reflection at its front, absorbs 8.6 by direct transitions. With only the radiative loss of a perfect absorber with that gap, a film's efficiency would be 11.3%. That is as uncertain as the absorption near the edge.", "The shift exceeds the gap that it corrects, so the strength of the absorption near the edge is uncertain. Where that absorption is strong, the index is uncertain too, even at long wavelengths. In a magnet one shift for all transitions is crude, and those within an ion's own shell, which colour many such crystals, are missing.", "A weaker band lies below the main absorption, and the onset at 1 per μm may be either's.", "The remaining notes are on the crystal's structure and ground state.", "The magnetic order is undecided, since the lowest states are too close to rank with confidence. The spins lie 7.2 Å or more apart and hardly couple, so they would be paramagnetic at all but the lowest temperatures."]}, "run_times": {"this_property": ["HSE06 single point with band energies (20 atoms, 12 k-points, bands at 9 k-points, spin-polarised): 64 s on 16 vCPUs (AMD EPYC).", "r²SCAN+U+rVV10 single point with independent-particle optics (20 atoms, 72 k-points, 36-point k-mesh for the optics, 204 bands, k·p interpolation between the k-points, spin-polarised): 93 s on 16 vCPUs (Intel Xeon).", "r²SCAN+U+rVV10 single point with independent-particle optics (20 atoms, 72 k-points, 1 k-point for the optics, 42 empty bands, spin-polarised): 79 s on 16 vCPUs (Intel Xeon).", "Together these used 63 vCPU-minutes."]}}